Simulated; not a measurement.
{"formula": "In3Ga2F9", "space_group": "R-3c", "property": "electronic permittivity and Born charges", "method": {"name": "HSE06 perturbation theory, with the ions held, on the structure from r²SCAN", "program": "dft", "known_error": "In our tests of HSE06 on 19 crystals without moments, the electronic permittivity was typically 2% from the measured one, and at worst 35% too low."}, "notes": ["The indices and the reflectance, at normal incidence, hold well below the gap and above the vibrations, and the polarisability is by Clausius and Mossotti's relation. A single permittivity is a mean over directions, and the single index and the reflectance follow from the mean electronic permittivity. The principal indices are listed lowest first, and the birefringence is their spread.", "Tensors have x along a and y in the plane of a and b, and a Born tensor is that of the atom at its site's listed position, with a row for each direction of the field. An element's sites are numbered in the structure's order.", "The remaining notes are on the crystal's structure and ground state.", "The gap of a halide in r²SCAN is typically 25 to 35% too narrow, by our tests."], "caution": "Some of these results are doubtful; see the notes after them.", "values": {"electronic_permittivity": 3.03, "refractive_index": 1.74, "principal_refractive_indices": [1.712, 1.753, 1.753], "birefringence": 0.04, "reflectance_below_the_gap": 0.073, "electronic_polarisability_Å3_per_formula_unit": 22.2, "electronic_permittivity_tensor": [[3.07, 0, 0], [0, 3.07, 0], [0, 0, 2.93]], "born_charges_e": [{"site": "In", "mean": 1.82, "tensor": [[2.03, 0, 0], [0, 1.93, 0.01], [0, -0.02, 1.51]]}, {"site": "Ga", "mean": 3.21, "tensor": [[3.22, 0.07, 0], [-0.07, 3.22, 0], [0, 0, 3.19]]}, {"site": "F1", "mean": -1.28, "tensor": [[-1.34, 0, 0], [0, -0.95, -0.07], [0, -0.04, -1.55]]}, {"site": "F2", "mean": -1.34, "tensor": [[-1.42, -0.26, -0.09], [-0.3, -1.56, 0.24], [-0.11, 0.29, -1.04]]}]}, "structure": {"cell": {"a": 10.556, "c": 14.336}, "sites": [["In", "18e", 0.3772, 0, 0.25], ["Ga", "12c", 0, 0, 0.1531], ["F", "18e", 0.8652, 0, 0.25], ["F", "36f", 0.0165, 0.1603, 0.0912]], "relaxed_in": "r²SCAN", "starting_structure": "a calculated one from the Alexandria database"}, "ground_state": {"method": "r²SCAN", "program": "dft", "energy_above_hull_meV_per_atom": 67, "magnetic_order": "none"}, "notes_on_the_results": {"notes": ["The structure's stability wasn't tested in HSE06. In r²SCAN a vibration at Γ is imaginary, at 36i cm⁻¹."]}, "run_times": {"this_property": ["HSE06 single point (28 atoms, 9 k-points): 25 s on 16 vCPUs (AMD EPYC).", "HSE06 DFPT permittivity and Born charges with their ground state (28 atoms, 9 k-points, further k-points of its own for the field's response): 2.6 min on 16 vCPUs (AMD EPYC).", "Together these used 49 vCPU-minutes."]}}